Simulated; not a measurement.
{"formula": "CsHgCdF6", "space_group": "C2/m", "property": "Bader charges", "method": {"name": "r²SCAN, with Bader's analysis of the density", "program": "our DFT code", "known_error": "In our tests on over 100 crystals, our DFT code's and VASP's mean charges of an element differed by 0.01 e in the median, and by about 0.3 e at most, in perchlorates, where our DFT code's match a calculation with all the electrons."}, "notes": ["Sites are numbered by element in the order of the structure's list, and are given only where an element's atoms differ by 0.05 e or more.", "A Bader charge is not an oxidation state: in a salt it's usually smaller, and in an alloy it also counts how the atoms share the space.", "Our own script averages the atoms' charges, and gives any maximum of the density on a bond between two like atoms of a non-metal or metalloid to those atoms.", "The values leave out spin–orbit coupling.", "The remaining notes are on the crystal's structure and ground state.", "r²SCAN can choose the wrong magnetic order, or give one to a crystal that really has none."], "caution": "The crystal's structure or ground state is in some doubt; see the notes after the results.", "structure": {"cell": {"a": 12.897, "b": 8.027, "c": 7.875, "beta": 124.8}, "sites": [["Cs", "4i", 0.3586, 0, 0.6245], ["Hg", "4e", 0.25, 0.25, 0], ["Cd", "2a", 0, 0, 0], ["Cd", "2c", 0, 0, 0.5], ["F", "4i", 0.0781, 0, 0.3218], ["F", "4i", 0.2037, 0, 0.1074], ["F", "8j", 0.0823, 0.2972, 0.9627], ["F", "8j", 0.1514, 0.1937, 0.6788]], "relaxed_in": "r²SCAN", "starting_structure": "a calculated one from the Alexandria database"}, "values": {"mean_charges_e": {"Cs": 0.95, "Hg": 1.58, "Cd": 1.52, "F": -0.68}, "charges_of_unlike_sites_e": {"F1": -0.76, "F2": -0.74, "F3": -0.62, "F4": -0.66}, "mean_basin_volumes_Å3": {"Cs": 38.1, "Hg": 16.6, "Cd": 14.7, "F": 15.8}}, "ground_state": {"method": "r²SCAN", "program": "our DFT code", "energy_above_hull_meV_per_atom": 42, "magnetic_order": "antiferromagnetic"}, "notes_on_the_results": {"notes": ["The remaining notes are on the crystal's structure and ground state.", "The crystal's relaxation began in space group Imma with 18 atoms in the primitive cell, and didn't keep that symmetry.", "Against the structure on which the magnetic orders were first compared, the lowest one's relaxation strains the crystal by up to 2.5% and shifts atoms by up to 1.21 Å.", "At its size, the gap in r²SCAN is typically 20 to 40% too narrow, by our tests, and can be under half the real one."]}, "run_times": {"this_property": ["Our DFT code, r²SCAN single point with Bader charges (36 atoms, 192 k-points, spin-polarised): 2.4 min on 16 vCPUs (Intel Xeon)."]}}